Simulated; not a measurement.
{"formula": "Co3Ge", "space_group": "Fm-3m", "property": "magnetocrystalline anisotropy and orbital moments", "method": {"name": "r²SCAN with spin–orbit coupling, by second variation with a local stand-in for r²SCAN's exchange–correlation kernel in the spins' response", "program": "dft", "known_error": "We haven't tested its orbital moments against measurements."}, "notes": ["Orbital moments are means over a site's atoms, within atomic spheres, in second variation, and positive where parallel to the atom's spin.", "The finest k-mesh has 1,024 points, with 39 empty bands and a smearing of 0.1 eV.", "An element's sites are numbered as they come in the structure.", "The remaining notes are on the crystal's structure and ground state.", "r²SCAN puts the magnetic metals Cr, Fe and Co too low in energy beside many of their compounds, so one that has been made can seem unstable, most of all where that element is among its competing phases.", "r²SCAN can give a metal moments that are too large, or that the real one lacks, and can choose the wrong order."], "caution": "The crystal's structure or ground state is in some doubt; see the notes after the results.", "values": {"anisotropy_constant_MJ_per_m3": null, "spin_magnetisation_T": 1.12, "orbital_moments_μB": {"spins along a": {"Co1": 0.099, "Co2": 0.038}}}, "structure": {"cell": {"a": 5.652}, "sites": [["Co", "4a", 0, 0, 0], ["Co", "8c", 0.25, 0.25, 0.25], ["Ge", "4b", 0.5, 0.5, 0.5]], "relaxed_in": "r²SCAN", "starting_structure": "a calculated one from the Alexandria database"}, "ground_state": {"method": "r²SCAN", "program": "dft", "energy_above_hull_meV_per_atom": 34, "magnetic_order": "ferromagnetic"}, "notes_on_the_results": {"notes": ["Spin–orbit coupling is added to the collinear state by second variation. In r²SCAN the spin moments within atomic spheres are Co1 1.81, Co2 1.42 μB.", "The crystal and its order are cubic, so to second order in the coupling no direction is favoured. The fourth-order constant that is left isn't calculated. In a metal it is usually some hundredths of a MJ/m³, but can be much more where an atom has a large orbital moment.", "The remaining notes are on the crystal's structure and ground state.", "The crystal's relaxation moved far from the starting structure.", "The crystal's relaxation began in space group I4/mmm with 4 atoms in the primitive cell, and ended within 0.03 Å of the higher symmetry of space group Fm-3m.", "Learned potentials relaxed some other structures of this formula and put them higher, and DFT didn't calculate them, so one may still be lower."]}, "run_times": {"this_property": ["r²SCAN single point with force-theorem magnetic anisotropy (4 atoms, 1,024 k-points, spin-polarised): 21 s on 4 vCPUs (AMD EPYC)."]}}